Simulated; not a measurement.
{"formula": "CaH4As2O8", "space_group": "P-1", "property": "orbital make-up of the electronic states", "method": {"name": "r²SCAN, with Löwdin's projections of the states", "program": "our DFT code", "known_error": "In our tests on 61 crystals, our DFT code and VASP agreed within 0.05 eV on a centre and 1 point on a share nine times in ten, but another choice of orbitals often changes a share by 10 to 60% of itself, and typically moves a centre by 0.1 eV, or by 0.3 for an early metal's d and 0.7 for a metal's p."}, "notes": ["Our DFT code projects the states on free atoms' orbitals, made orthogonal by Löwdin's method, and our own script averages over energy, so counts and shares are approximate.", "A shell's centre is the mean energy of the middle 80% of its filled states, over all its element's atoms, and its marks are the means around their 10% and 90% points. Its count includes its share of the bonds, so a formally empty shell has one too.", "What a shell has below the lowest energy that is counted, as in the 2s bands of N, O and F, is left out, so its count can be short.", "Energies are from the valence-band top, and states are counted down to −12 eV, or −17 for As 4s. A shell may have gaps between its marks, so its centre is a mean and needn't be a level. Weight in a distant band can pull a mark far out, and the centre too.", "The shares of the highest filled and the lowest empty state are means over any states that are degenerate with them. Those within 0.3 eV can differ, since a flatter band nearby can outweigh that state.", "The empty d shell of Ca is projected on for the shares, and not for the counts.", "The d shell of Ca is wide enough to take in part of the neighbours' states, so its weight in the filled states can be too high.", "The remaining notes are on the crystal's structure and ground state.", "The gap in r²SCAN is typically 20 to 30% too narrow, by our tests."], "caution": "Some of these results are doubtful; see the notes after them.", "values": {"filled_shells": {"H 1s": {"electrons_per_atom": 0.3, "centre_eV": -6.42, "lower_mark_eV": -8.8, "upper_mark_eV": -3.4}, "As 4s": {"electrons_per_atom": 0.5, "centre_eV": -8.44, "lower_mark_eV": -9.0, "upper_mark_eV": -5.7}, "As 4p": {"electrons_per_atom": 1.2, "centre_eV": -4.4, "lower_mark_eV": -6.7, "upper_mark_eV": -2.2}, "O 2p": {"electrons_per_atom": 5.0, "centre_eV": -2.23, "lower_mark_eV": -6.4, "upper_mark_eV": -0.3}}, "shares_within_0.3_eV_of_the_valence_band_top_percent": {"O 2p": 98, "Ca 3d": 1, "the rest": 1}, "shares_within_0.3_eV_of_the_conduction_band_bottom_percent": {"As 4s": 22, "O 2p": 20, "H 1s": 12, "As 4p": 1, "the rest": 45}, "shares_of_the_highest_filled_state_percent": {"O 2p": 98, "As 4p": 1, "the rest": 1}, "shares_of_the_lowest_empty_state_percent": {"As 4s": 21, "O 2p": 17, "H 1s": 12, "As 4p": 1, "the rest": 49}}, "structure": {"cell": {"a": 5.724, "b": 7.681, "c": 8.545, "alpha": 110.28, "beta": 109.77, "gamma": 92.68}, "sites": [["Ca", "2i", 0.1866, 0.8116, 0.4163], ["H", "1a", 0, 0, 0], ["H", "1h", 0.5, 0.5, 0.5], ["H", "2i", 0.1401, 0.6056, 0.7614], ["H", "2i", 0.2243, 0.4841, 0.0085], ["H", "2i", 0.4227, 0.1766, 0.0691], ["As", "2i", 0.1704, 0.2326, 0.3135], ["As", "2i", 0.4851, 0.239, 0.8427], ["O", "2i", 0.0251, 0.0924, 0.3759], ["O", "2i", 0.0327, 0.4331, 0.3284], ["O", "2i", 0.1607, 0.1361, 0.1012], ["O", "2i", 0.2201, 0.3248, 0.8131], ["O", "2i", 0.2616, 0.5987, 0.1206], ["O", "2i", 0.4237, 0.7908, 0.9539], ["O", "2i", 0.4714, 0.3325, 0.4564], ["O", "2i", 0.497, 0.9405, 0.3267]], "relaxed_in": "r²SCAN", "starting_structure": "a measured one from the Crystallography Open Database"}, "ground_state": {"method": "r²SCAN", "program": "our DFT code", "energy_above_hull_meV_per_atom": 23, "magnetic_order": "none"}, "notes_on_the_results": {"notes": ["The rest of the states lies in shells that aren't named, such as most elements' outer s, or in no orbital, as between the atoms. At the conduction-band bottom it is so large that the named shells are a poor description. Most metals' empty p shells aren't projected on, so their neighbours' counts and shares take in part of that weight."]}, "run_times": {"this_property": ["Our DFT code, r²SCAN single point with density of states, 2 runs (30 atoms, 80 k-points, 704-point k-mesh for the density of states): 68 to 79 s each on 16 vCPUs (AMD EPYC).", "Of these, the runs added for the analysis of the shells (methods run: r²SCAN) used 21 vCPU-minutes.", "Of these, the runs added for the analysis of the band edges (methods run: r²SCAN) used 18 vCPU-minutes.", "A calculation may also rest on runs that weren't added for it."]}}